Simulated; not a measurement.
{"formula": "TmHO", "space_group": "F-43m", "property": "relaxed structure and formation energy", "method": {"name": "r²SCAN", "program": "our DFT code", "known_error": "On compounds of trivalent lanthanides with 4f in the core in our tests, it missed measured volumes by 1.5% and five formation enthalpies by 0.1 eV per atom on average. Its competing phases and elements may have used any of our builds. Put on one zero, their energies agreed within 0.13 meV per atom in nine of ten, but about one magnetic run in fifty ended in another state."}, "notes": ["A learned potential took the relaxation's first steps, and DFT finished it. No distortion of lower symmetry was looked for, except any that an order of spins or orbitals brings, so the crystal may be unstable against one.", "The hull is built from a list of measured and predicted phases of these elements, in the same method. Most of those were relaxed by a learned potential and then loosely by DFT, which in a few left the potential's cell as it was.", "The formation energy leaves out zero-point energy, which matters with so much hydrogen.", "The formation energy is relative to hcp Tm (taken without spin, though weak 5d moments would lower that metal by about 25 meV per atom in r²SCAN with 4f frozen), O₂ molecules and H₂ molecules.", "Tm is calculated as trivalent, with its 4f electrons held in the core, so their moment and levels are left out. Its PAW file is pslibrary's, regenerated with an added f projector that was set by agreement with VASP.", "Holding 4f in the core leaves false steps in formation energy from one lanthanide to the next. In our tests against measurement, and relative to La₂O₃, the sesquioxides in plain r²SCAN are bound too weakly by 0.4 eV for each Pr, 0.25 for Nd and 0.1 for Sm, and too strongly by up to 0.1 for Tb to Er and 0.2 for Tm. Gd's and Lu's, with 4f in the valence, are 0.15 and 0.2 too weak on that scale. The steps are smaller in alloys. The energy above the hull mostly cancels these steps. A frozen 4f shell overstates the lanthanides' contraction. In our r²SCAN tests against measured cells, insulators' volumes were typically 2% too large with Pr or Nd and 1 to 2% too small with Dy to Tm, against 0.5% too large with Y, La or Lu. Tm's empty 4f level may really lie below the conduction band, and narrow the gap.", "The gap in r²SCAN is usually too narrow, unless a real 4f level lies inside it."], "structure": {"cell": {"a": 5.162}, "sites": [["Tm", "4a", 0, 0, 0], ["O", "4c", 0.25, 0.25, 0.25], ["H", "4d", 0.75, 0.75, 0.75]], "relaxed_in": "r²SCAN", "before_relaxation": {"source": "a calculated one from the Alexandria database", "space_group": "F-43m", "cell": {"a": 5.202}, "sites": [["Tm", "4a", 0, 0, 0], ["O", "4c", 0.25, 0.25, 0.25], ["H", "4d", 0.75, 0.75, 0.75]]}}, "values": {"formation_energy_eV_per_atom": -2.582, "energy_above_hull_meV_per_atom": 0, "band_gap_eV": 4.31, "gap_is_direct": false, "least_direct_gap_eV": 4.83, "density_g_per_cm3": 8.98, "volume_Å3_per_atom": 11.46, "magnetic_order_without_4f_moments": "none", "dimensions_of_bonding": 3, "is_polar": false, "nearest_neighbours_Å": {"Tm–H": 2.24, "Tm–O": 2.24}, "neighbours": {"Tm": "4 O at 2.24 Å and 4 H at 2.24 Å [TmO₄H₄ cube]", "O": "4 Tm at 2.24 Å", "H": "4 Tm at 2.24 Å"}, "shortest_distances_of_other_pairs_Å": {"Tm–Tm": 3.65}, "lowest_mixture_of_other_formulas": [{"formula": "Tm2O3", "space_group": "Ia-3", "share_of_atoms": 0.556, "formation_energy_eV_per_atom": -4.015, "structure_is_from": "the Materials Project"}, {"formula": "TmH3", "space_group": "P-3c1", "share_of_atoms": 0.444, "formation_energy_eV_per_atom": -0.729, "structure_is_from": "the Materials Project"}], "energy_above_that_mixture_meV_per_atom": -28}, "notes_on_the_results": {"notes": ["Through its 4 O and 4 H, Tm shares edges with 12 Tm.", "Another structure of this formula, one built by analogy with a form of NdOH, in space group P4/nmm, lies 14 meV per atom above the crystal.", "No moments survive from a start with parallel spins.", "The band gap is indirect, from a point near k = (0.38, 0.38, 0.38) to a point near k = (0.52, 0, 0). The least direct gap lies at a point near k = (0.51, 0.01, 0.01). Here k is in the reciprocal axes of the conventional cell."]}, "run_times": {"relaxation_and_ground_state": ["The learned potential PET-OMat, first guess at the structure, which DFT may not use (3 atoms): 14 s on 4 vCPUs (AMD EPYC).", "Our DFT code, r²SCAN single point, 2 runs (3 atoms): 5 s (7×7×7 k-mesh, spin-polarised) and 7 s (10×10×10 k-mesh) on 4 vCPUs (Intel Xeon).", "Our DFT code, r²SCAN relaxation (3 atoms, 7×7×7 k-mesh, 5 steps): 7 s on 4 vCPUs (Intel Xeon).", "Our DFT code, r²SCAN single point with band energies, 3 runs (3 atoms, 7×7×7 k-mesh): from 4 s (bands at 14 k-points) to 6 s (bands at 5 k-points) on 4 vCPUs (Intel Xeon), summing to 16 s.", "Together these used 3.3 vCPU-minutes."]}}